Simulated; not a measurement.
{"step": "CH3OH* → CH3O* + H*", "covered_by": "Br*, 7 in the cell, or 6.2 a nm²", "face": "Mo(110)", "about": "Part of a network of reactions for the thermal atomic layer deposition of Mo on itself. The slab was cut from the crystal at rev-vdW-DF2's lattice (a = 3.149 Å), and is 6.7 Å thick, with its lowest 50% of atoms held. In rev-vdW-DF2's tests of this slab with Cl, CO and an adatom, a finer k-mesh than the energies' moved an energy of adsorption by up to 0.03 eV (1.5%), a wider cell (where the site was the same) by 0.02 eV (0.8%), and more held layers by 0.02 eV (0.9%), where the percentages are of those energies' mean size. ", "method": "Plane-wave PAW DFT in our DFT code. rev-vdW-DF2 made the structures and vibrations, from starts that learned potentials proposed, and r²SCAN+rVV10, optB88-vdW and RPBE are single points on those structures. optB88-vdW is close kin to rev-vdW-DF2, so their agreement shows little. RPBE has no dispersion, so it binds large fragments too weakly, to the slab and to each other. A star marks what is adsorbed. Energies are electronic, with no zero-point energy unless they say so. PET-MAD ran with D3 dispersion. The slab is Mo64, with its lowest 32 atoms held, in a cell of 1.12 nm² by 25 Å, with a dipole correction. Its k-mesh is 2×2 shifted for structures and 3×3 for energies, which are extrapolated from a Gaussian smearing of 0.2 eV. Each energy had a search for lower electronic states. rev-vdW-DF2's also tested for a magnet, and the other methods have spin only where it found one. In a bond or a structure the slab's atoms are marked (s) and the layer's (l), and z is from the slab's highest atom under the layer alone. Atoms count as bonded within 1.22 times the sum of their covalent radii plus 0.1 Å, and hollows of different stacking aren't told apart. Wavenumbers are with the slab held still, so by the reduced mass the stretch of a bond to one of its atoms is too low, by up to about half where that atom is much the lighter. The layer is held still too, so the stretch of a heavy atom's bond to one of its light atoms can be several times too low. The layer's copies are spectators, and whatever the equation names is added to them. Every structure has that same count, which stay whole on the slab but are arranged anew, and its energy is taken against the layer alone, as its own search arranged it, which needn't be the lowest way. What is added can squeeze the spectators into the rest of a small cell, which can cost more than on a wide face at this coverage. Only a metal atom that is added, bare or in a complex, may bond to spectators, and not if one of its ligands is their like. Any other bond to one counts as another species, and so as another step. Whether such a layer would form, or last at a process's temperature, isn't tested here. Each reactant and product is at its lowest found, in a cell of its own with the whole layer.", "the_layer_alone_in_rev-vdW-DF2": {"copies_by_their_bonds": {"Br to 3 Mo": 6, "Br to 4 Mo": 1}}, "search": "The learned potential PET-MAD began 18 scans and 40 guesses with the bonds half made, tried tops in 96 further arrangements of the spectators, and refined the lowest. DFT tried 2 of its lowest paths, and a lower one may exist. Moves between sites, of the spectators too, are taken to be faster than the step.", "known_errors": ["Against 15 barriers of small molecules on Ru, Rh, Ir and NiAl, derived from measurements (three are those of functionals that match molecular beams, one of them RPBE), the mean absolute error was 0.41 eV (46% of the mean size) in rev-vdW-DF2, 0.50 (55%) in r²SCAN+rVV10, 0.35 (39%) in optB88-vdW and 0.16 (18%) in RPBE. On average rev-vdW-DF2 put the 7 from the gas 0.56 eV (77%) too low, the 5 splittings on the surface 0.29 eV (31%) too low and the 3 recombinations 0.28 eV (22%) too high. In rev-vdW-DF2, 29 differences between them of over 0.2 eV (0.87 on average) were 58% off, and 86% had the right sign. So rev-vdW-DF2 missed our pass mark (0.2 eV and 25%, with differences under 50% off and 85% right in sign). RPBE met it. Trends between faces are barely tested. No measured case had a halogen, a precursor or a large ligand, or was on Mo or a silicide.", "That check is of clean faces. Among spectators only two values were checked, water's binding among O on Ru and CO's barrier to burning among O on Rh (with 0.44 of a layer, against the measured 0.5), and the mean absolute error was 0.18 eV (20% of the mean size) in rev-vdW-DF2, 0.33 (37%) in r²SCAN+rVV10, 0.18 (21%) in optB88-vdW and 0.27 (30%) in RPBE. These are too few for a pass.", "A lower arrangement may exist. A fragment that is no step's reactant has seldom had such a start.", "Of 161 random states and tops on covered faces, a search twice as long from another seed found one lower by over 0.1 eV for 29 (18%), by 1.12 eV at most, and only a higher one for 25. It found one for 1 of the 2 that had none.", "In 14 random cases with no spin in the narrower cells, VASP's r²SCAN+rVV10 gave the saddles' heights over their two ends within 0.008 eV of this program's on average (1.0% of their mean size), and 0.04 eV at worst."], "outcome": "The top is a saddle that was converged on DFT's forces, with a negative curvature along its mode. DFT relaxations from its two sides gave the structures before and after it. Those could stop at 0.05 eV/Å, so either may be a shelf and no true minimum.", "top_above_the_reactants_eV": {"covered": {"rev-vdW-DF2": 0.43, "r²SCAN+rVV10": 0.46, "optB88-vdW": 0.49, "RPBE": 0.52, "range": "0.09 eV, 19% of their mean size (0.06 eV without RPBE)"}, "clean": {"rev-vdW-DF2": 0.25, "r²SCAN+rVV10": 0.25, "optB88-vdW": 0.28, "RPBE": 0.41}}, "top_above_the_free_molecule_eV": {"covered": {"rev-vdW-DF2": -0.38, "r²SCAN+rVV10": -0.47, "optB88-vdW": -0.41, "RPBE": 0.48, "range": "0.95 eV, 218% of their mean size (0.09 eV without RPBE)", "signs": "differ, but only by RPBE's"}, "clean": {"rev-vdW-DF2": -0.6, "r²SCAN+rVV10": -0.72, "optB88-vdW": -0.59, "RPBE": 0.13}}, "top_above_the_products_eV": {"covered": {"rev-vdW-DF2": 1.77, "r²SCAN+rVV10": 1.93, "optB88-vdW": 1.82, "RPBE": 1.63, "range": "0.30 eV, 17% of their mean size (0.16 eV without RPBE)"}, "clean": {"rev-vdW-DF2": 1.82, "r²SCAN+rVV10": 1.94, "optB88-vdW": 1.86, "RPBE": 1.7}}, "reaction_energy_eV": {"covered": {"rev-vdW-DF2": -1.34, "r²SCAN+rVV10": -1.46, "optB88-vdW": -1.33, "RPBE": -1.11, "range": "0.35 eV, 27% of their mean size (0.13 eV without RPBE)", "signs": "agree"}, "clean": {"rev-vdW-DF2": -1.57, "r²SCAN+rVV10": -1.69, "optB88-vdW": -1.58, "RPBE": -1.29}}, "rise_of_the_top_from_the_clean_face_eV": {"rev-vdW-DF2": 0.21, "r²SCAN+rVV10": 0.25, "optB88-vdW": 0.18, "RPBE": 0.35, "range": "0.17 eV, 69% of their mean size (0.07 eV without RPBE)", "signs": "agree"}, "rates": {"about": "By transition-state theory, at kT/h over the highest in free energy of the top and the two sides, with no tunnelling, diffusion or count of equivalent paths. Where two fragments meet, a constant is per site, and is to be multiplied by both coverages. The adsorbate's atoms vibrate harmonically on a rigid slab, with imaginary modes and those under 50 cm⁻¹ raised to that, which understates the entropy of what is loosely bound. They leave out the layer's own vibrations and the entropy of its arrangements.", "°C": [200, 300, 400], "forward": {"rev-vdW-DF2_zero_point_change_to_the_top_eV": -0.19, "rev-vdW-DF2_prefactor_over_the_top_at_300_°C_per_s": "1.5e+13", "log10_rate_constant_per_s": {"rev-vdW-DF2": [10.5, 11.0, 11.4], "r²SCAN+rVV10": [10.2, 10.8, 11.2], "optB88-vdW": [10.0, 10.6, 11.0], "RPBE": [9.6, 10.3, 10.8], "range": [0.9, 0.7, 0.6], "range_without_RPBE": [0.5, 0.4, 0.4]}}, "backward": {"rev-vdW-DF2_zero_point_change_to_the_top_eV": -0.08, "rev-vdW-DF2_prefactor_over_the_top_at_300_°C_per_s": "9.9e+13", "log10_rate_constant_per_s": {"rev-vdW-DF2": [-4.1, -0.9, 1.4], "r²SCAN+rVV10": [-5.8, -2.3, 0.2], "optB88-vdW": [-4.6, -1.3, 1.1], "RPBE": [-2.6, 0.4, 2.5], "range": [3.2, 2.7, 2.3], "range_without_RPBE": [1.7, 1.4, 1.2]}}, "from_the_gas": {"about": "Of an ideal gas that is trapped at every collision, and then either leaves or takes this step, on 15 sites a nm². It assumes a free way to where the path begins, which may be a ready hole in the layer, so the real chance may be orders of magnitude lower.", "collisions_per_site_and_s_at_10_Pa": [14000.0, 13000.0, 12000.0], "log10_chance_per_collision_if_the_way_in_is_free": {"rev-vdW-DF2": [0.0, 0.0, -0.1], "r²SCAN+rVV10": [0.0, 0.0, 0.0], "optB88-vdW": [0.0, 0.0, -0.1], "RPBE": [-7.3, -6.5, -5.9], "range": [7.3, 6.5, 5.9], "range_without_RPBE": [0.0, 0.0, 0.1]}}}, "in_rev-vdW-DF2": {"apart": {"CH3OH*": "O to 1 Mo", "CH3O*": "O to 3 Mo", "H*": "H to 3 Mo"}, "along_the_path": {"before": {"eV_against_the_top_on_the_structures_mesh": -0.27, "parting_O5–H6_Å": 0.98, "bonded": "O to 1 Mo"}, "top": {"eV_against_the_top_on_the_structures_mesh": 0.0, "parting_O5–H6_Å": 1.18, "bonded": "O to 2 Mo"}, "after": {"eV_against_the_top_on_the_structures_mesh": -1.31, "parting_O5–H6_Å": 2.05, "bonded": "O to 3 Mo; H to 3 Mo"}}, "at_the_top": {"bonds_to_the_slab_Å": {"O5–Mo(s)": [2.23, 2.49]}, "own_bonds_Å": {"C1–H2": 1.1, "C1–H3": 1.1, "C1–H4": 1.1, "C1–O5": 1.45, "O5–H6": 1.18}, "bader_charge_e": -0.34, "bader_charges_e": {"C1": 0.43, "H2": 0.04, "H3": 0.04, "H4": 0.03, "O5": -1.1, "H6": 0.22}, "work_function_eV": {"the_layer_alone": 4.38, "with_it": 4.1}, "wavenumbers_cm-1": "1013i 63 71 114 172 235 342 815 928 1106 1117 1346 1409 1421 1437 2939 3021 3027", "to_the_nearest_spectators_Å": ["H2–Br(l) 2.91", "H6–Br(l) 3.20", "H3–Br(l) 3.25"], "structure_Å": "C1 0.00 0.00 3.09; H2 -0.01 1.08 3.30; H3 -0.95 -0.46 3.38; H4 0.83 -0.48 3.62; O5 0.20 -0.19 1.67; H6 0.98 -0.99 1.32; Mo(s) -0.93 0.39 -0.17; Mo(s) 1.85 0.43 -0.10; Br(l) -0.12 3.70 2.05; Br(l) -0.15 -3.90 2.02; Br(l) -3.76 -1.45 2.05"}}, "doubts": ["The barrier to getting through the layer from the gas has no estimate here, and may be what limits this step."], "run_times": ["a search for a fragment's layers with the learned potential PET-MAD (78 atoms): 1,186 s on 16 vCPUs (AMD EPYC).", "anneals by molecular dynamics, and relaxations with a learned potential, and not DFT (71 atoms): 87 s on one shared H100.", "relaxations with a learned potential, and not DFT (71 atoms): 1 s on one shared H100.", "rev-vdW-DF2 relaxation of a slab in our DFT code, 5 runs (71 atoms): 37 to 125 s each on 16 vCPUs (AMD EPYC, Intel Xeon).", "rev-vdW-DF2 single point on a slab in our DFT code, with a search for lower electronic states, 4 runs (71 to 77 atoms): 45 to 507 s each on 16 vCPUs (AMD EPYC).", "a search for a fragment's poses with the learned potential PET-MAD (70 atoms): 112 s on 16 vCPUs (AMD EPYC).", "a search for a step's saddles with the learned potential PET-MAD, 2 runs (70 to 77 atoms): 795 to 804 s each on 16 vCPUs (AMD EPYC, Intel Xeon).", "a search for a fragment's poses among spectators with the learned potential PET-MAD (77 atoms): 632 s on 16 vCPUs (Intel Xeon).", "rev-vdW-DF2 search for a saddle and its ends in our DFT code, with the learned potential PET-MAD choosing the steps (77 atoms): 568 s on 16 vCPUs (AMD EPYC).", "r²SCAN+rVV10 single point on a slab in our DFT code, with a search for lower electronic states, 2 runs (71 to 77 atoms): 154 to 215 s each on 16 vCPUs (AMD EPYC).", "optB88-vdW single point on a slab in our DFT code, with a search for lower electronic states, 2 runs (71 to 77 atoms): 116 to 188 s each on 16 vCPUs (Intel Xeon).", "RPBE single point on a slab in our DFT code, with a search for lower electronic states, 2 runs (71 to 77 atoms): 45 to 108 s each on 16 vCPUs (AMD EPYC, Intel Xeon).", "rev-vdW-DF2 force constants of an adsorbate by finite differences in our DFT code (77 atoms): 2,721 s on 16 vCPUs (Intel Xeon)."]}